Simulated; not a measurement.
{"formula": "SrIr2Si2", "space_group": "P4/nmm", "property": "Bader charges", "method": {"name": "r²SCAN, with Bader's analysis of the density", "program": "our DFT code", "known_error": "In our tests on over 100 crystals, our DFT code's and VASP's mean charges of an element differed by 0.01 e in the median, and by about 0.3 e at most, in perchlorates, where our DFT code's match a calculation with all the electrons."}, "notes": ["Sites are numbered by element in the order of the structure's list, and are given only where an element's atoms differ by 0.05 e or more.", "A Bader charge is not an oxidation state: in a salt it's usually smaller, and in an alloy it also counts how the atoms share the space.", "Our own script averages the atoms' charges, and gives any maximum of the density on a bond between two like atoms of a non-metal or metalloid to those atoms.", "Electrons between the atoms, as in an electride, count as an atom's unless the density has a maximum there.", "The values leave out spin–orbit coupling."], "structure": {"origin_choice": 2, "cell": {"a": 4.173, "c": 10.113}, "sites": [["Sr", "2c", 0.25, 0.25, 0.2522], ["Ir", "2a", 0.75, 0.25, 0], ["Ir", "2c", 0.25, 0.25, 0.6243], ["Si", "2b", 0.75, 0.25, 0.5], ["Si", "2c", 0.25, 0.25, 0.8774]], "relaxed_in": "r²SCAN", "starting_structure": "a calculated one from the Alexandria database"}, "values": {"mean_charges_e": {"Sr": 1.38, "Ir": -1.67, "Si": 0.98}, "charges_of_unlike_sites_e": {"Ir1": -1.4, "Ir2": -1.95, "Si1": 1.06, "Si2": 0.9}, "mean_basin_volumes_Å3": {"Sr": 16.1, "Ir": 24.1, "Si": 11.9}}, "ground_state": {"method": "r²SCAN", "program": "our DFT code", "energy_above_hull_meV_per_atom": 81, "magnetic_order": "none"}, "notes_on_the_results": {"notes": ["The remaining notes are on the crystal's structure and ground state.", "The crystal lies 81 meV per atom above another structure of this formula, one built by analogy with a form of BaIr₂Si₂, in space group P2_1/c."]}, "run_times": {"this_property": ["Our DFT code, r²SCAN single point with Bader charges (10 atoms, 486 k-points): 80 s on 4 vCPUs (Intel Xeon)."]}}